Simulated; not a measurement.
{"formula": "In2S3", "space_group": "Cmc2_1", "property": "Seebeck coefficient against doping and temperature", "of": {"carriers": "holes"}, "method": {"name": "Boltzmann equation at a constant relaxation time, on HSE06's bands with spin–orbit coupling, as our own script fitted them to its levels and r²SCAN's", "program": "The DFT code and BoltzTraP2 26.3.1", "known_error": "In our only tests with gaps over 1 eV in r²SCAN, on three oxides and TiCoSb, whose gaps reach 2.2 eV, it fell short of all 14 measured coefficients, typically by a third. Our checks add no k-points between the lines that a note describes, so a value can occasionally be off by several times what they show, above all where many bands cross near an edge, as in a supercell."}, "notes": ["Each mass is that of one parabolic band with as many holes and the same conductivity or Seebeck coefficient.", "The values without an axis are for grains of all orientations side by side.", "While one sign of carrier conducts, the coefficient depends on how the relaxation time changes with energy, and not on its length. The second set of values has scattering in proportion to the density of states, which in doped crystals missed measurements by more, nearly always falling short, and sometimes had the wrong sign.", "Doping only moves the Fermi level in the static crystal's bands, which is crude at 10²¹ per cm³. Phonon drag and polarons are left out, and whether the crystal can be so doped or so heated isn't calculated.", "The remaining notes are on the crystal's structure and ground state.", "The gap in r²SCAN+rVV10 is typically 20 to 30% too narrow, by our tests."], "caution": "Some of these results are doubtful; see the notes after them.", "structure": {"cell": {"a": 3.947, "b": 18.92, "c": 6.377}, "sites": [["In", "4a", 0, 0.1125, 0], ["In", "4a", 0, 0.3326, 0.0503], ["S", "4a", 0, 0.1019, 0.3769], ["S", "4a", 0, 0.2262, 0.7887], ["S", "4a", 0, 0.4382, 0.3229]], "relaxed_in": "r²SCAN+rVV10", "starting_structure": "a calculated one from the Alexandria database"}, "values": {"net_doping_per_cm3": [1e+18, 1e+19, 1e+20, 1e+21], "seebeck_coefficient_microvolt_per_K": {"300 K": [675, 477, 282, 110], "600 K": [754, 556, 359, 167], "900 K": [791, 593, 395, 198]}, "seebeck_coefficient_with_scattering_by_density_of_states_microvolt_per_K": {"300 K": [606, 408, 220, 78], "600 K": [710, 512, 316, 139], "900 K": [758, 560, 362, 171]}, "seebeck_coefficient_by_axis_microvolt_per_K": {"a": {"300 K": [666, 468, 273, 101], "600 K": [746, 548, 350, 161], "900 K": [790, 592, 394, 200]}, "b": {"300 K": [680, 482, 287, 115], "600 K": [758, 560, 362, 169], "900 K": [791, 592, 394, 196]}, "c": {"300 K": [673, 475, 280, 108], "600 K": [756, 558, 360, 171], "900 K": [796, 597, 399, 204]}}, "conductivity_over_relaxation_time_1e18_per_ohm_m_s": {"300 K": [0.032, 0.32, 3.2, 28], "600 K": [0.027, 0.27, 2.7, 25], "900 K": [0.023, 0.23, 2.3, 22]}, "conductivity_over_relaxation_time_by_axis_1e18_per_ohm_m_s": {"a": {"300 K": [0.028, 0.28, 2.7, 23], "600 K": [0.022, 0.22, 2.2, 19], "900 K": [0.018, 0.18, 1.8, 17]}, "b": {"300 K": [0.056, 0.56, 5.5, 51], "600 K": [0.049, 0.49, 4.9, 46], "900 K": [0.043, 0.43, 4.2, 40]}, "c": {"300 K": [0.013, 0.13, 1.2, 11], "600 K": [0.011, 0.11, 1.1, 9.7], "900 K": [0.0093, 0.093, 0.92, 8.7]}}, "fermi_level_below_the_valence_band_top_eV": {"300 K": [-0.13, -0.07, -0.01, 0.08], "600 K": [-0.33, -0.21, -0.09, 0.05], "900 K": [-0.54, -0.37, -0.19, 0.01]}, "conductivity_mass_in_electron_masses": {"300 K": [0.88, 0.88, 0.89, 1.0], "600 K": [1.0, 1.0, 1.0, 1.1], "900 K": [1.2, 1.2, 1.2, 1.3]}, "seebeck_mass_in_electron_masses": {"300 K": [4.1, 4.1, 4.1, 4.1], "600 K": [3.8, 3.8, 3.8, 3.6], "900 K": [3.3, 3.3, 3.3, 3.1]}, "highest_power_factor_over_relaxation_time_1e10_W_per_m_K2_s": {"300 K": 37, "600 K": 70, "900 K": 86}, "doping_at_that_power_factor_per_cm3": {"300 K": 5e+20, "600 K": 9e+20, "900 K": 1e+21}, "seebeck_coefficient_at_that_power_factor_microvolt_per_K": {"300 K": 154, "600 K": 173, "900 K": 198}, "gap_of_these_bands_eV": 2.21}, "ground_state": {"method": "r²SCAN+rVV10", "program": "dft", "energy_above_hull_meV_per_atom": 20, "magnetic_order": "none"}, "notes_on_the_results": {"notes": ["The bands are r²SCAN's, corrected by a fit to HSE06's own levels at 42 k-points. Near the edges the fit misses a point that is left out of it by about 6 meV, on average.", "The bands have a gap of 2.21 eV, against a gap of 1.75 eV in r²SCAN with spin–orbit coupling.", "Within 0.3 eV of their top, the valence bands have maxima at a point near k = (0.2, 0.59, 0) (4 valleys, in one spin–orbit branch), at a point near k = (0.2, 0.59, 0) (2 valleys, in one spin–orbit branch, 0.01 eV lower), at a point near k = (0.3, 0.99, 0) (2 valleys, 0.06 eV lower), at the zone-boundary point k = (0, 0, 0.5) (one valley, 0.08 eV lower) and further off at other points. Here k is in the reciprocal axes of the conventional cell. Valleys with a barrier of under 15 meV between them count as one. Where the coupling parts the spins, a valley that is named for a point may lie beside it. Where two bands cross, the interpolation can make the crossing look like a valley.", "The sums count the calculated bands' states within 1.2 eV of the band edges, with BoltzTraP2's limit on the Fermi function's argument (fd._FD_XMAX) set to 60. For the second set, our script finds the mean squared velocity at each energy in bins of 0.005 meV, on up to eight randomly shifted k-meshes.", "BoltzTraP2 interpolated the bands from 1,160 k-points that symmetry leaves distinct, and misses further points near the edges by about 1 meV. The crystal's lattice planes lie up to 9.5 Å apart, so each k-point near a band edge was put on a line of 16 across the zone, at right angles to those planes. As a check, the sums were repeated with lines of half as many, and with a Fourier series that is smoother from one line to the next, each time with other random shifts. That changes the given tables of Seebeck coefficients and conductivities by 3% or less, with a coefficient's size taken as at least 86 μV/K and at most 500.", "The highest power factor is sought among the dopings of 10¹⁷ to 10²¹ per cm³ that give the coefficient the carriers' own sign, and leave the Fermi level within 0.5 eV of the gap. At 900 K it is still rising at one of those limits.", "The remaining notes are on the crystal's structure and ground state.", "The crystal lies 20 meV per atom above another structure of this formula, a measured one (COD 4000813) in space group I4_1/amd."]}, "run_times": {"this_property": ["r²SCAN single point, 2 runs (10 atoms): 7 s (36 k-points) and 15 s (200 k-points) on 4 vCPUs (AMD EPYC).", "r²SCAN single point with band energies, 2 runs (10 atoms, 36 k-points): 11 s (bands at 25 k-points) and 14 s (bands at 63 k-points) on 4 vCPUs (AMD EPYC).", "r²SCAN+SOC single point with band energies, 7 runs (10 atoms, 36 k-points): from 7 s (bands at 12 k-points) to 42 s (bands at 154 k-points) on 16 vCPUs (AMD EPYC), summing to 2.6 min.", "r²SCAN+SOC single point with band energies (10 atoms, 36 k-points, bands at 4 k-points): 20 s on 4 vCPUs (AMD EPYC).", "Gaussian-process model of a hybrid's correction to the bands, 3 runs: 2 to 6 s each on 4 vCPUs (Intel Xeon), summing to 11 s.", "HSE06+SOC single point with band energies, 2 runs (10 atoms, 36 k-points, light settings): 2.6 min (bands at 12 k-points) and 3.4 min (bands at 18 k-points) on 16 vCPUs (AMD EPYC).", "r²SCAN+SOC single point with band energies, 5 runs (10 atoms, 36 k-points): from 49 s to 67 s (both of those: bands at 155 k-points) on 16 vCPUs (Intel Xeon), summing to 4.4 min.", "BoltzTraP2, band interpolation and Boltzmann transport, 3 runs (10 atoms, 22 bands): from 52 s (1,160 irreducible k-points) to 82 s (979 irreducible k-points) on 4 vCPUs (AMD EPYC), summing to 3.5 min.", "BoltzTraP2, band interpolation and search for valleys (10 atoms, 22 bands, 389 irreducible k-points): 23 s on 4 vCPUs (AMD EPYC).", "Together these used 3.8 vCPU-hours."]}}